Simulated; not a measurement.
{"formula": "La2Pd2Au", "space_group": "Cmmm", "property": "Mössbauer parameters", "of": {"nucleus": "197Au"}, "method": {"name": "r²SCAN", "program": "dft", "known_error": "Those of linear gold(I) were 11 to 38% too small, and those of square-planar gold(III) up to 1.9 mm/s off, most of all where the measured one is near zero."}, "notes": ["Spin–orbit coupling is left out, which can move the gradients at and beside Au. In our tests it moved some heavy elements' by next to nothing, and Bi's in Bi₂Se₃ by over half.", "The line was fitted to shifts from −1.47 to +2.45 mm/s, so one outside that range may be further off."], "caution": "The crystal's structure or ground state is in some doubt; see the notes after the results.", "structure": {"cell": {"a": 4.114, "b": 15.003, "c": 3.876}, "sites": [["La", "4i", 0, 0.1255, 0], ["Pd", "4j", 0, 0.3115, 0.5], ["Au", "2c", 0.5, 0, 0.5]], "relaxed_in": "r²SCAN", "starting_structure": "a guess, made by putting other elements into another crystal's structure, and relaxing or resizing it with learned potentials"}, "values": {"sites": {"Au": {"isomer_shift_mm_per_s": null, "quadrupole_splitting_mm_per_s": -3.13, "Vzz_1e21_V_per_m2": -29.5, "asymmetry": 0.08, "Vzz_axis": "along b (towards a neighbouring Pd)"}}}, "ground_state": {"method": "r²SCAN", "program": "dft", "energy_above_hull_meV_per_atom": 3, "magnetic_order": "none"}, "notes_on_the_results": {"notes": ["The parameters are for atoms at rest. Velocities are for the γ ray of 77.3 keV. The splitting has the sign of eQVzz, for the ground level's tabulated quadrupole moment Q of +547 mb (Stone, IAEA, INDC(NDS)-0833, 2021).", "At Au the isomer shift comes out as +5.50 mm/s.", "By Löwdin's projections in the DFT code, Au's d orbitals hold 9.64 electrons, and dxy + dx²−y² − (dxz + dyz)/2 − dz² is +0.03, with z along the axis of Vzz. These counts move charge from anions to cations, so they compare only between sites with like neighbours, and to about 0.03 electron. A positive imbalance makes Vzz more positive, but uneven p orbitals, which aren't counted, often outweigh it.", "The isomer shift is against a source in Pt, from the density at the nucleus by a straight line that is fitted to the measured shifts of 12 sites. It misses those by nearly a fifth of their range, so the shift isn't given as a value.", "The remaining notes are on the crystal's structure and ground state.", "Learned potentials relaxed some other structures of this formula and put them higher, and DFT didn't calculate them, so one may still be lower."]}, "run_times": {"this_property": ["r²SCAN single point with electric field gradients (5 atoms, 3,234 k-points): 2.3 min on 4 vCPUs (Intel Xeon).", "r²SCAN single point with electric field gradients on a coarser k-mesh as a check (5 atoms, 1,728 k-points): 60 s on 4 vCPUs (Intel Xeon).", "r²SCAN single point (5 atoms, 792 k-points): 31 s on 4 vCPUs (AMD EPYC).", "Together these used 15 vCPU-minutes."]}}